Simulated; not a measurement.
{"formula": "Y5Sc4Mg", "space_group": "P2/m", "property": "Bader charges", "method": {"name": "r²SCAN, with Bader's analysis of the density", "program": "our DFT code", "known_error": "In our tests on over 100 crystals, our DFT code's and VASP's mean charges of an element differed by 0.01 e in the median, and by about 0.3 e at most, in perchlorates, where our DFT code's match a calculation with all the electrons."}, "notes": ["Sites are numbered by element in the order of the structure's list, and are given only where an element's atoms differ by 0.05 e or more.", "A Bader charge is not an oxidation state: in a salt it's usually smaller, and in an alloy it also counts how the atoms share the space.", "Our own script averages the atoms' charges, and gives any maximum of the density on a bond between two like atoms of a non-metal or metalloid to those atoms.", "Electrons between the atoms, as in an electride, count as an atom's unless the density has a maximum there.", "The remaining notes are on the crystal's structure and ground state.", "r²SCAN can give a metal moments that are too large, or that the real one lacks, and can choose the wrong order."], "caution": "The crystal's structure or ground state is in some doubt; see the notes after the results.", "structure": {"cell": {"a": 8.09, "b": 3.559, "c": 20.159, "beta": 92.49}, "sites": [["Y", "2m", 0.2089, 0, 0.7182], ["Y", "2m", 0.2252, 0, 0.3128], ["Y", "2m", 0.2628, 0, 0.8964], ["Y", "2m", 0.278, 0, 0.0893], ["Y", "2m", 0.2845, 0, 0.4851], ["Sc", "2n", 0.0404, 0.5, 0.5858], ["Sc", "2n", 0.0507, 0.5, 0.186], ["Sc", "2n", 0.4504, 0.5, 0.6174], ["Sc", "2n", 0.4708, 0.5, 0.2102], ["Mg", "1b", 0, 0.5, 0], ["Mg", "1e", 0.5, 0.5, 0]], "relaxed_in": "r²SCAN", "starting_structure": "a calculated one from the Alexandria database"}, "values": {"mean_charges_e": {"Y": 0.62, "Sc": -0.51, "Mg": -0.85}, "charges_of_unlike_sites_e": {"Y1": 0.55, "Y2": 0.59, "Y3": 0.84, "Y4": 0.58, "Y5": 0.54, "Sc1": -0.31, "Sc2": -1.02, "Sc3": -0.52, "Sc4": -0.18, "Mg1": -0.6, "Mg2": -1.11}, "mean_basin_volumes_Å3": {"Y": 26.1, "Sc": 31.7, "Mg": 30.7}, "electrons_outside_the_atoms_per_formula_unit": 0.22}, "ground_state": {"method": "r²SCAN", "program": "our DFT code", "energy_above_hull_meV_per_atom": 50, "magnetic_order": "ferromagnetic", "kind_of_order_is_decided_in_this_method": false}, "notes_on_the_results": {"notes": ["The density has maxima away from the nuclei, whose 0.22 electrons per formula unit belong to no atom.", "The remaining notes are on the crystal's structure and ground state.", "The crystal's relaxation began in space group P4/mmm with 10 atoms in the primitive cell, and didn't keep that symmetry.", "The magnetic order is undecided, since the lowest states are too close to rank with confidence."]}, "run_times": {"this_property": ["Our DFT code, r²SCAN single point with Bader charges (40 atoms, 84 k-points, spin-polarised): 7.8 min on 16 vCPUs (AMD EPYC)."]}}